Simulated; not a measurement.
{"formula": "CaHfO3", "space_group": "R-3", "property": "elastic stiffness", "method": {"name": "r²SCAN, from the stresses under strains of about 1% with the atoms relaxed, at 0 K", "program": "dft", "known_error": "In our tests of r²SCAN on semiconductors and insulators without moments, the bulk modulus was typically 6% from the measured one (167 crystals), and the shear modulus 4%, mostly too high (57)."}, "notes": ["The constants are the independent ones, in Voigt's notation, with x along a and y in the plane of a and b.", "The first three moduli are a polycrystal's, as Hill's means of Reuss's and Voigt's bounds, and they give the sound speeds and the Debye temperature. The hydrostatic bulk modulus is a single crystal's, in the limit of zero pressure. The minimum conductivity is Cahill's estimate of what vibrations alone would carry in the same solid fully disordered, at high temperature, and isn't the crystal's.", "An elastically stable crystal can still have unstable vibrations.", "The values leave out spin–orbit coupling.", "The remaining notes are on the crystal's structure and ground state.", "The gap in r²SCAN is typically 20 to 30% too narrow, by our tests."], "caution": "The crystal's structure or ground state is in some doubt; see the notes after the results.", "values": {"bulk_modulus_GPa": 142, "shear_modulus_GPa": 65.4, "young_modulus_GPa": 170, "poisson_ratio": 0.3, "elastically_stable": true, "elastic_constants_GPa": {"C11": 274, "C12": 133, "C13": 80.4, "C33": 185, "C44": 60.5, "C14": 8.9, "C15": 12.7}, "density_g_per_cm3": 6.56, "hydrostatic_bulk_modulus_GPa": 137, "bulk_modulus_bounds_GPa": [137, 147], "shear_modulus_bounds_GPa": [63.2, 67.7], "universal_anisotropy_index": 0.42, "bulk_over_shear_modulus": 2.17, "young_moduli_along_x_y_z_GPa": [191, 191, 153], "linear_compressibilities_along_x_y_z_per_TPa": [1.68, 1.68, 3.95], "longitudinal_sound_speed_km_per_s": 5.91, "transverse_sound_speed_km_per_s": 3.16, "mean_sound_speed_km_per_s": 3.53, "debye_temperature_K": 441, "minimum_lattice_thermal_conductivity_W_per_m_K": 1.2}, "structure": {"cell": {"a": 5.541, "c": 15.222}, "sites": [["Ca", "6c", 0, 0, 0.1382], ["Hf", "6c", 0, 0, 0.3495], ["O", "18f", 0.0204, 0.3912, 0.9235]], "relaxed_in": "r²SCAN", "starting_structure": "a calculated one from the Open Quantum Materials Database"}, "ground_state": {"method": "r²SCAN", "program": "dft", "energy_above_hull_meV_per_atom": 31, "magnetic_order": "none"}, "notes_on_the_results": {"notes": ["The remaining notes are on the crystal's structure and ground state.", "The crystal lies 31 meV per atom above another structure of this formula, one from the Materials Project in space group Pnma."]}, "run_times": {"this_property": ["r²SCAN relaxation in a fixed cell for the elastic constants, 4 runs (10 atoms, 162 k-points): from 12 s to 19 s (both of those: 5 steps) on 16 vCPUs (AMD EPYC), summing to 68 s."]}}